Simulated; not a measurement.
{"formula": "FeRuP2", "space_group": "Pmc2_1", "property": "relaxed structure and formation energy", "method": {"name": "r²SCAN", "program": "dft", "known_error": "On magnetic metals in our tests, it missed measured formation enthalpies by 0.08 eV per atom and volumes by 2% on average. Its competing phases and elements may have used any of our builds. Put on one zero, their energies agreed within 0.13 meV per atom in nine of ten, but about one magnetic run in fifty ended in another state."}, "notes": ["A learned potential took the relaxation's first steps, and DFT finished it. No distortion of lower symmetry was looked for, except any that an order of spins or orbitals brings, so the crystal may be unstable against one.", "The hull is built from a list of measured and predicted phases of these elements, in the same method. Most of those were relaxed by a learned potential and then loosely by DFT, which in a few left the potential's cell as it was.", "In our tests the cohesive energies of 22 transition metals missed by 0.4 eV per atom on average, and a compound carries its elements' errors in proportion.", "The states at the Fermi level are averaged over about 0.1 eV.", "A label such as P1 counts that element's sites, in the structure's order.", "Our list of phases has no other structure of this formula, so none was compared.", "r²SCAN puts the magnetic metals Cr, Fe and Co too low in energy beside many of their compounds, so one that has been made can seem unstable, most of all where that element is among its competing phases. In our tests, the formation energies of CoSb, Co₂P, Zr₂Co, HfCo₂, FeGe, FeSi and Cr₃Si lay about 0.1 to 0.2 eV per atom above measured ones, but those of Pt's alloys with Cr or Fe (CrPt₃, FePt, FePt₃ and Fe₃Pt) lay about as far below.", "r²SCAN can give a metal moments that are too large, or that the real one lacks, and can choose the wrong order."], "structure": {"cell": {"a": 3.112, "b": 5.959, "c": 5.34}, "sites": [["Fe", "2a", 0, 0.0335, 0], ["Ru", "2b", 0.5, 0.4397, 0.0051], ["P", "2a", 0, 0.3046, 0.6925], ["P", "2b", 0.5, 0.1709, 0.3125]], "relaxed_in": "r²SCAN", "before_relaxation": {"source": "a calculated one from the Open Quantum Materials Database", "space_group": "Pmc2_1", "cell": {"a": 3.079, "b": 6.016, "c": 5.35}, "sites": [["Fe", "2a", 0, 0.0322, 0], ["Ru", "2b", 0.5, 0.4378, 0.0026], ["P", "2a", 0, 0.2994, 0.6894], ["P", "2b", 0.5, 0.1685, 0.311]]}}, "values": {"formation_energy_eV_per_atom": -0.513, "energy_above_hull_meV_per_atom": 27, "cohesive_energy_eV_per_atom": 4.95, "band_gap_eV": 0.0, "states_at_fermi_level_per_eV_per_atom": 0.33, "unenhanced_sommerfeld_coefficient_mJ_per_K2_per_mol_of_atoms": 0.78, "density_g_per_cm3": 7.34, "volume_Å3_per_atom": 12.38, "magnetic_order": "antiferromagnetic", "kind_of_order_is_decided_in_this_method": true, "net_moment_μB_per_formula_unit": 0.0, "dimensions_of_bonding": 3, "is_polar": true, "nearest_neighbours_Å": {"Fe–P": 2.22, "Ru–P": 2.29}, "neighbours": {"Fe": "6 P at 2.22 to 2.42 Å, 2 Fe at 2.70 Å and 2 Ru at 2.88 Å [FeP₆ octahedron, angles 73 to 105°]", "Ru": "6 P at 2.29 to 2.54 Å, 4 Ru (2 at 2.77 and 2 at 3.11 Å) and 2 Fe at 2.88 Å [RuP₆ octahedron, uneven bonds, angles 66 to 105°]", "P1": "2 Fe at 2.26 and 2.30 Å, 4 Ru (2 at 2.40 and 2 at 2.42 Å) and 2 P at 2.68 Å", "P2": "4 Fe (2 at 2.22 and 2 at 2.42 Å), 2 Ru at 2.29 and 2.54 Å and 2 P at 2.68 Å"}, "lowest_mixture_of_other_formulas": [{"formula": "FeP", "space_group": "Pnma", "share_of_atoms": 0.5, "formation_energy_eV_per_atom": -0.45, "structure_is_from": "the Materials Project"}, {"formula": "RuP", "space_group": "Pnma", "share_of_atoms": 0.5, "formation_energy_eV_per_atom": -0.631, "structure_is_from": "the Materials Project"}], "energy_above_that_mixture_meV_per_atom": 27}, "notes_on_the_results": {"notes": ["Through its 6 P, Fe shares faces with 2 Fe, edges with 2 Fe and 4 Ru, and corners with 4 Fe (Fe–P–Fe 125°) and 8 Ru. Through its 6 P, Ru shares faces with 2 Ru, edges with 4 Fe and 2 Ru, and corners with 8 Fe and 4 Ru (Ru–P–Ru 120°).", "The formation energy is relative to ferromagnetic bcc Fe, hcp Ru and black P (measured enthalpies usually start from red P or else from white P, which lies higher).", "The relaxed crystal is itself among the listed phases, one from OQMD."]}, "run_times": {"relaxation_and_ground_state": ["The learned potential PET-OMat, first guess at the structure, which DFT may not use (8 atoms): 10 s on 4 vCPUs (AMD EPYC).", "r²SCAN single point, 13 runs (8 atoms): from 13 s (90 k-points, spin-polarised) to 35 s (320 k-points, spin-polarised, light settings) on 4 vCPUs (AMD EPYC), summing to 5.2 min.", "r²SCAN single point, 23 runs (spin-polarised): from 10 s (16 atoms, 160 k-points, light settings) to 30 s (16 atoms, 180 k-points, light settings) on 16 vCPUs (AMD EPYC), summing to 6.2 min.", "r²SCAN relaxation, 10 runs: from 9 s (8 atoms, 400 k-points, 6 steps) to 58 s (16 atoms, 200 k-points, spin-polarised, 7 steps) on 16 vCPUs (AMD EPYC), summing to 5.1 min.", "r²SCAN single point with band energies (8 atoms, 924 k-points, bands at 572 k-points, spin-polarised): 38 s on 16 vCPUs (AMD EPYC).", "Together these used 3.5 vCPU-hours."]}}